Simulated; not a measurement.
{"formula": "Sr3Rh2Cu", "space_group": "R-3c", "property": "electric field gradients and quadrupole couplings", "method": {"name": "r²SCAN", "program": "dft", "known_error": "In our tests on 74 crystals, 83 quadrupole couplings of various elements lay typically 10% from the measured ones, and within 25% four times in five, though small ones can be far off."}, "notes": ["The gradients are for atoms at rest. Vzz is the tensor's principal value of largest size. A coupling is the size of eQVzz/h, for the isotope's tabulated quadrupole moment Q (Stone, IAEA, INDC(NDS)-0833, 2021)."], "caution": "Some of these results are doubtful; see the notes after them.", "values": {"sites": {"Sr": {"Vzz_1e21_V_per_m2": 5.51, "asymmetry": 0.1, "isotope": "87Sr", "quadrupole_coupling_size_MHz": 40.7, "highest_NQR_line_MHz": 6.77}, "Rh": {"Vzz_1e21_V_per_m2": -2.12, "asymmetry": 0.0}, "Cu": {"Vzz_1e21_V_per_m2": -3.22, "asymmetry": 0.0, "Vzz_axis": "along c (towards a neighbouring Rh)", "isotope": "63Cu", "quadrupole_coupling_size_MHz": 17.1, "highest_NQR_line_MHz": 8.56}}}, "structure": {"cell": {"a": 8.646, "c": 14.92}, "sites": [["Sr", "18e", 0.3266, 0, 0.25], ["Rh", "12c", 0, 0, 0.1638], ["Cu", "6b", 0, 0, 0]], "relaxed_in": "r²SCAN", "starting_structure": "a calculated one from the Alexandria database"}, "ground_state": {"method": "r²SCAN", "program": "dft", "energy_above_hull_meV_per_atom": 52, "magnetic_order": "none"}, "notes_on_the_results": {"notes": ["By Löwdin's projections, Cu's d orbitals hold 9.73 electrons, and dxy + dx²−y² − (dxz + dyz)/2 − dz² is +0.06, with z along the axis of Vzz. These counts move charge from anions to cations, so they compare only between sites with like neighbours, and to about 0.03 electron. A positive imbalance makes Vzz more positive, but uneven p orbitals, which aren't counted, often outweigh it.", "At Sr and Rh, a coarser mesh of k-points may change the gradient by up to a quarter, or by 0.04 × 10²¹ V/m² where it is small."]}, "run_times": {"this_property": ["r²SCAN single point with electric field gradients (12 atoms, 9×9×9 k-mesh): 16 s on 16 vCPUs (AMD EPYC).", "r²SCAN single point with electric field gradients (12 atoms, 7×7×7 k-mesh): 34 s on 4 vCPUs (Intel Xeon).", "r²SCAN single point (12 atoms, 7×7×7 k-mesh): 37 s on 4 vCPUs (AMD EPYC).", "Together these used 9.0 vCPU-minutes."]}}